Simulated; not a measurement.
{"formula": "CuSbF6", "space_group": "Fm-3m", "property": "phonon spectrum", "method": {"name": "harmonic phonons by finite displacements in r²SCAN", "program": "Our DFT code for the forces and phonopy 4.13 for the interpolation, with our own scripts for the force constants and sums", "known_error": "In our tests of r²SCAN, 11 of 136 crystals with a measured structure had an imaginary mode, and in 7 crystals whose lowest mode was at 20i to 73i cm⁻¹, VASP's lay within 9 cm⁻¹ of it."}, "notes": ["The force constants are from frozen waves at 3 distinct wavevectors, on a superlattice that is at least 11 Å across. The softest waves were calculated again with more k-points.", "The electrons are smeared by 0.15 eV, which weakens any anomaly that comes from the Fermi surface.", "The zone's boundary is listed only where a wave doubles the cell.", "In a metal an imaginary mode can depend on the functional: in our test on a compound without moments, one of about 70i cm⁻¹ in r²SCAN was a real 75 in PBEsol.", "The k-points can move a metal's low modes far: in our tests a denser mesh raised one by half in one metal, and made a large imaginary one real in another.", "The dispersion's lines are in the reciprocal axes of the conventional cell, and run from Γ up to the wave that doubles the primitive cell. A point with * is interpolated, which is least sure for the lowest branches, and can make a real mode imaginary.", "A negative frequency is an imaginary one.", "The values leave out spin–orbit coupling.", "The remaining notes are on the crystal's structure and ground state.", "r²SCAN puts Cu's and Ag's filled d levels too high, so such a compound's gap is typically 1 to 2 eV too narrow, and can close."], "caution": "Some of these results are doubtful; see the notes after them.", "values": {"has_imaginary_modes": true, "most_imaginary_frequency_cm-1": -29, "most_imaginary_at": "Γ", "highest_frequency_cm-1": 570, "optical_frequencies_at_gamma_cm-1": [-29, -29, -29, 148, 148, 148, 167, 167, 167, 234, 234, 234, 241, 241, 241, 438, 474, 474, 531, 531, 531], "frequencies_at_zone_boundary_cm-1": {"X": [-28, 46, 46, 73, 93, 93, 153, 156, 156, 159, 162, 162, 216, 216, 243, 243, 244, 266, 274, 472, 536, 536, 543, 548], "L": [60, 60, 62, 69, 69, 112, 133, 154, 159, 159, 160, 160, 223, 223, 223, 230, 230, 253, 337, 501, 501, 522, 522, 570]}, "dispersion_cm-1": {"(ζ, 0, 0)": {"ζ = 0": [-29, -29, -29, 0, 0, 0, 148, 148, 148, 167, 167, 167, 234, 234, 234, 241, 241, 241, 438, 474, 474, 531, 531, 531], "ζ = 1/4*": [-28, 14, 14, 23, 23, 51, 149, 149, 149, 166, 166, 166, 230, 231, 231, 242, 242, 242, 412, 474, 485, 532, 532, 540], "ζ = 1/2*": [-28, 29, 29, 62, 62, 80, 151, 151, 151, 157, 164, 164, 226, 226, 237, 243, 243, 243, 357, 473, 510, 533, 533, 548], "ζ = 3/4*": [-28, 41, 41, 78, 85, 85, 152, 154, 154, 156, 162, 162, 220, 220, 243, 243, 244, 256, 301, 472, 534, 535, 535, 549], "ζ = 1": [-28, 46, 46, 73, 93, 93, 153, 156, 156, 159, 162, 162, 216, 216, 243, 243, 244, 266, 274, 472, 536, 536, 543, 548]}, "(ζ, ζ, 0)": {"ζ = 0": [-29, -29, -29, 0, 0, 0, 148, 148, 148, 167, 167, 167, 234, 234, 234, 241, 241, 241, 438, 474, 474, 531, 531, 531], "ζ = 1/4*": [18, 20, 28, 38, 44, 61, 145, 149, 153, 164, 165, 166, 226, 230, 231, 238, 241, 246, 395, 480, 486, 528, 532, 549], "ζ = 1/2*": [42, 58, 64, 66, 67, 94, 143, 151, 153, 161, 161, 162, 222, 225, 227, 229, 244, 254, 326, 496, 501, 522, 538, 561], "ζ = 3/4*": [39, 59, 63, 75, 83, 88, 151, 153, 154, 159, 159, 162, 219, 220, 231, 234, 247, 262, 285, 485, 518, 531, 544, 556], "ζ = 1": [-28, 46, 46, 73, 93, 93, 153, 156, 156, 159, 162, 162, 216, 216, 243, 243, 244, 266, 274, 472, 536, 536, 543, 548]}, "(ζ, ζ, ζ)": {"ζ = 0": [-29, -29, -29, 0, 0, 0, 148, 148, 148, 167, 167, 167, 234, 234, 234, 241, 241, 241, 438, 474, 474, 531, 531, 531], "ζ = 1/8*": [-16, -10, -10, 24, 24, 37, 147, 150, 150, 166, 166, 166, 231, 231, 233, 240, 240, 244, 420, 477, 477, 530, 530, 540], "ζ = 1/4*": [35, 40, 40, 45, 45, 72, 142, 153, 153, 163, 165, 165, 226, 226, 232, 237, 237, 247, 382, 486, 486, 528, 528, 556], "ζ = 3/8*": [54, 55, 55, 63, 63, 100, 136, 156, 156, 157, 163, 163, 223, 223, 228, 233, 233, 251, 349, 496, 496, 524, 524, 567], "ζ = 1/2": [60, 60, 62, 69, 69, 112, 133, 154, 159, 159, 160, 160, 223, 223, 223, 230, 230, 253, 337, 501, 501, 522, 522, 570]}}, "density_of_states": {"bin_width_cm-1": 40, "percent_of_modes": [3, 16, 5, 17, 8, 17, 8, 2, 1, 0, 0, 1, 6, 11, 2], "percent_imaginary": 0.8}, "mean_frequency_cm-1": null, "zero_point_energy_meV_per_atom": null, "vibrational_entropy_J_per_K_mol_atoms": null, "isochoric_heat_capacity_J_per_K_mol_atoms": null}, "structure": {"cell": {"a": 8.066}, "sites": [["Cu", "4a", 0, 0, 0], ["Sb", "4b", 0.5, 0.5, 0.5], ["F", "24e", 0.259, 0, 0]], "relaxed_in": "r²SCAN", "starting_structure": "a calculated one, made by putting other elements into a structure from the Materials Project or the Crystallography Open Database and relaxing it with the learned potential PET-OMat"}, "ground_state": {"method": "r²SCAN", "program": "our DFT code", "energy_above_hull_meV_per_atom": 62, "magnetic_order": "none"}, "notes_on_the_results": {"notes": ["There are imaginary modes at 2 of the 3 wavevectors that were calculated. The lowest calculated mode is 29i cm⁻¹ at Γ. It has 100% of its kinetic energy on F. F moves furthest. So the crystal, as calculated, would distort at 0 K, unless zero-point motion prevents it. Heat can make such a structure stable, which harmonic phonons can't show.", "The sums over the modes don't count as values, since they need every mode to be real. With every imaginary mode, which is 0.8% of all, taken as a real one of the same size, the sums over the zone give a mean frequency of 235 cm⁻¹, a zero-point energy of 43.8 meV per atom, and at 298 K an entropy of 30.6 and a heat capacity of 21.7 J/(K·mol of atoms). The lowest gap in the spectrum runs from 112 to 133 cm⁻¹.", "It's calculated as a metal, without LO–TO splitting, so if the real crystal has a gap, the top of each band of modes may be too low."]}, "run_times": {"this_property": ["Our DFT code, r²SCAN single point, 2 runs (8 atoms): 11 s (864 k-points) and 14 s (12×12×12 k-mesh) on 4 vCPUs (AMD EPYC).", "Our DFT code, r²SCAN single point, 19 runs: from 13 s (8 atoms, 864 k-points) to 75 s (16 atoms, 864 k-points) on 16 vCPUs (AMD EPYC), summing to 12 min.", "phonopy, phonon spectrum and thermal properties from given force constants (8 atoms): 2 s on 4 vCPUs (AMD EPYC).", "phonopy, phonon density of states from given force constants (8 atoms): 2 s on 4 vCPUs (AMD EPYC).", "phonopy, phonon dispersion from given force constants (8 atoms): 2 s on 4 vCPUs (AMD EPYC).", "Together these used 3.1 vCPU-hours."]}}